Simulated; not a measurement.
{"formula": "Hf2Zr", "space_group": "I4/mmm", "property": "optical response and colour of a metal", "method": {"name": "r²SCAN", "program": "dft", "known_error": "In our tests on 21 metals, its reflectance near 633 nm missed the measured one by 4 percentage points in the median, but by 19 to 28 in copper, TiN and AuAl₂, and in an earlier test by 38 in VN."}, "notes": ["The spectrum is that of independent particles, without local fields or spin–orbit coupling. The free electrons' damping isn't calculated, but taken as 0.1 eV. The transitions between bands are smeared by 0.1 eV, and their lifetimes, which would smooth peaks and dips, are left out.", "A reflectance is a flat surface's at normal incidence, and the colour is that of its mirror reflection in daylight. They and ε are means over polarisations. The film is free-standing and has that mean ε, and the sunlight is AM1.5G. The sphere is far smaller than the wavelength, and a value for a range is a mean over photon energy.", "The lowest plasmon is taken as the first energy at which ε₁ rises through zero with an ε₂ under 2, or under 5 if that zero is sharp. The strongest peak of energy loss can lie far higher. Over 8 eV ε₁ often grazes zero, so the plasmon can be many eV wide, and another zero could have counted. Its energy hasn't been tested against measurement."], "values": {"unscreened_plasma_energy_of_free_electrons_eV": 5.57, "least_unscreened_plasma_energy_over_polarisations_eV": 5.0, "polarisation_of_plasmon_and_onset": "across c", "lowest_plasmon_eV": 16.66, "interband_onset_eV": null, "reflectance_percent": {"450 nm": 48, "550 nm": 49, "633 nm": 58, "650 nm": 60}, "permittivity_at_633_nm": {"ε1": -6.1, "ε2": 15}, "interband_ε2": {"0.5 eV": 31, "0.75 eV": 25, "1 eV": 31, "1.25 eV": 29, "1.5 eV": 23, "2 eV": 14, "3 eV": 12, "5 eV": 8.8}, "plasmonic_quality_−ε1/ε2_at_633_nm": 0.4, "colour_CIELAB": {"L*": 77, "a*": 4, "b*": 4, "C*": 5}, "sunlight_absorbed_by_an_opaque_piece_percent": 38, "daylight_through_a_10_nm_film_percent": 30, "width_of_hyperbolic_range_eV": 0.0, "absorption_of_a_small_sphere_in_water_um2_per_um3": {"400 to 700 nm": 18, "700 to 1350 nm": 5.2}, "mean_interband_ε2_from_800_to_2500_nm": 27}, "structure": {"cell": {"a": 3.173, "c": 13.548}, "sites": [["Hf", "4e", 0, 0, 0.3303], ["Zr", "2a", 0, 0, 0]], "relaxed_in": "r²SCAN", "starting_structure": "a calculated one from the Alexandria database"}, "ground_state": {"method": "r²SCAN", "program": "dft", "energy_above_hull_meV_per_atom": 93, "magnetic_order": "none"}, "notes_on_the_results": {"notes": ["The free electrons' plasma energy is 5.57 eV (5.8 across c and 5.0 along c). The plasmon is given for light polarised across c, where the crystal conducts best. That polarisation's ε₁ first rises through zero at 2.27 eV, but with an ε₂ of 14 that is too damped to count as a plasmon. The lowest zero that is sharp, or has little loss, is the plasmon at 16.66 eV.", "Up to 8 eV, the mean ε₂ of the transitions between bands has local peaks of 32 at 1.1 eV and 14 at 4.6 eV. For light polarised across c, the ε₂ of the transitions between bands is already over 1 at 0.3 eV, the lowest energy that is looked at, so no onset is given. A clear window, in which it stays under 1 just above the plasmon, is looked for only where the plasmon lies under 5 eV.", "At 633 nm, depending on the polarisation, it reflects 57% across c and 61% along c, a contrast of 4 points.", "The absorption of a small sphere of it in water has no strong, clear peak between 0.5 and 5 eV, but rises to 58 μm² per μm³ by 5 eV. The sphere's plasmon needs ε₁ near −3.5 and a small ε₂.", "From 2.84 eV to 3.00 eV, ε₁ is negative for one polarisation and positive for another, and that is the widest of several such stretches. But to count as hyperbolic it has to be larger in size than ε₂ in both, and no such range is 0.05 eV wide. Within that stretch it comes nearest at 2.90 eV, where ε is 0.67 + 12i across c and −0.62 + 12i along c.", "The remaining notes are on the crystal's structure and ground state.", "Another structure of this formula, one from Alexandria in space group Cmcm, lies 74 meV per atom below the crystal."]}, "run_times": {"this_property": ["r²SCAN single point with independent-particle optics (3 atoms, 1,125 k-points, 69 bands, k·p interpolation between the k-points): 58 s on 4 vCPUs (Intel Xeon)."]}}